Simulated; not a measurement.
{"material": "amorphous Al₄₉Si₃₂Hf₁₉ oxynitride with 20% N", "family": "amorphous high-κ oxides", "design": {"base": "Al", "second": "Si", "second_percent": 32, "third": "Hf", "third_percent": 19, "fourth": null, "fourth_percent": 0, "nitrogen": 20}, "nominal_atomic_percent": {"Al": 18.88, "Hf": 7.32, "N": 12.29, "O": 49.18, "Si": 12.33}, "method": "One cell of this glass, which learned potentials quenched from the melt and DFT then relaxed. One cell's values scatter about the glass's. Springs kept the hot anions from pairing. So fast a quench leaves more disorder than a real glass has, and the composition may really crystallise or unmix. VASP then calculated the cells in r²SCAN+rVV10 at one k-point, without spin. A cell counts as relaxed if no force is over 0.15 eV/Å. A learned potential proposes how the ions follow a strain or a field, and directions in which it slides are pinned. That can leave one cell's modulus a fifth too high. The moduli are Voigt's averages, an upper bound. Neighbours are counted within 1.32 times the cation's usual distance to its three nearest anions, and their means are over the cations. The mean bond length averages each kind of bond's median. The formation energy is from the elements' crystals and molecules, whose runs had their own cutoff and k-meshes, with no correction. The electrons' responses are plain r²SCAN's. The spectrum is of independent electrons on a finer mesh, with the empty bands raised by HSE06's shift. Tauc's line is fitted where α is 30,000 to 200,000 per cm, and no gap is given where it ends well below the cells' lowest transitions. The index is at 633 nm, from ε∞ in a finite field, with that spectrum's dispersion.", "check_against_measurements": {"summary": "Against measurements on dense films and bulk glasses of oxides and oxynitrides, this method's mean error, and its root-mean-square error in a change, were: density 1% low and 5% (45 cases); Young's modulus 18% low and 21% (29 cases); index 1% high and 3% (34 cases); dielectric constant κ 3% low and 37% (76 cases); Tauc gap 13% low and 23% (31 cases, and 1 with no value). Over amorphous materials of all sorts, they were 1% high and 2% for 50 bond lengths, and 1% high and 13% for 53 coordination numbers. No formation energy or thermal conductivity was compared.", "properties": {"density": {"bar": "met", "least_change_taken_as_resolved": "12%"}, "Young's modulus": {"bar": "missed, with an error in a change of 21% (23% among films), against a bar of 11% and 64% for predicting no change", "least_change_taken_as_resolved": "26%"}, "refractive index": {"bar": "missed, with an error in a change of 4.1% among films, against a bar of 3.5% and 19% for predicting no change", "least_change_taken_as_resolved": "7%"}, "dielectric constant κ": {"bar": "missed, with an error in a change of 37% (45% among films), against a bar of 15% and 90% for predicting no change", "least_change_taken_as_resolved": "57%"}, "Tauc gap": {"bar": "missed, with an error in a change of 23%, against a bar of 9% and 39% for predicting no change", "least_change_taken_as_resolved": "26%"}, "mean bond length": {"bar": "missed, with an error in a change of 2.7% among films, against a bar of 2% and 22% for predicting no change", "least_change_taken_as_resolved": "4%"}, "mean coordination number": {"bar": "missed, with an error in a change of 13% (15% among films), against a bar of 10% and 69% for predicting no change", "least_change_taken_as_resolved": "17%"}}}, "atoms_in_the_cell": {"Al": 18, "Hf": 8, "N": 12, "O": 49, "Si": 12}, "density_g_per_cm3": 4.735, "youngs_modulus_gpa": 160.157, "mean_coordination": 4.658, "mean_bond_length_angstrom": 1.865, "formation_energy_ev_per_atom": -2.829, "static_dielectric_constant": 11.123, "refractive_index": 1.854, "tauc_gap_ev": 4.866, "bulk_modulus_gpa": 129.421, "shear_modulus_gpa": 61.896, "electronic_dielectric_constant": 3.359, "hse06_gap_between_levels_at_gamma_ev": 4.664, "failures": [], "structure_from_the_learned_potential": {"cubic_cell_side_angstrom": 10.397, "positions_angstrom": {"Al": [[6.411, 4.16, 1.803], [0.576, 3.612, 0.005], [7.826, 4.812, 9.844], [6.85, 1.396, 7.025], [1.797, 4.129, 7.36], [5.955, 6.906, 2.993], [8.484, 0.329, 4.78], [7.99, 0.162, 9.468], [3.583, 4.185, 3.319], [3.372, 2.81, 1.12], [6.586, 9.952, 1.209], [4.814, 7.615, 0.054], [4.868, 6.336, 7.74], [9.264, 4.373, 2.569], [8.638, 1.873, 1.72], [3.11, 6.338, 5.601], [9.382, 3.28, 7.823], [5.252, 9.384, 7.781]], "Hf": [[1.389, 7.103, 3.362], [5.369, 9.823, 4.503], [2.272, 8.897, 6.996], [8.976, 7.147, 1.223], [3.754, 1.846, 6.048], [3.538, 0.247, 10.264], [10.244, 6.463, 8.455], [5.1, 3.403, 8.838]], "N": [[4.803, 5.635, 6.033], [8.509, 8.943, 5.133], [9.374, 4.972, 6.902], [7.743, 8.89, 0.166], [1.295, 5.053, 8.924], [4.202, 5.21, 9.065], [7.654, 6.682, 5.805], [5.752, 7.689, 8.816], [8.439, 6.522, 9.609], [1.565, 5.26, 5.969], [4.137, 2.119, 9.982], [1.631, 9.717, 10.15]], "O": [[6.472, 3.846, 10.382], [0.679, 8.003, 7.645], [2.913, 5.78, 3.665], [5.932, 5.191, 3.506], [1.776, 0.473, 6.832], [7.705, 3.136, 2.547], [9.784, 4.224, 4.265], [9.762, 1.066, 5.665], [10.084, 6.715, 4.721], [9.004, 0.688, 3.13], [5.454, 2.4, 7.084], [8.205, 8.426, 7.903], [4.381, 10.359, 6.387], [10.36, 5.953, 2.254], [4.492, 3.393, 4.674], [5.025, 8.012, 3.913], [7.052, 4.074, 5.594], [2.929, 7.101, 10.206], [9.648, 0.323, 8.998], [4.962, 9.389, 0.584], [3.799, 0.779, 4.101], [6.443, 10.149, 2.894], [3.166, 3.106, 7.466], [0.321, 7.373, 10.391], [2.427, 2.955, 2.808], [0.545, 2.791, 7.157], [6.916, 4.975, 8.055], [9.37, 3.916, 9.484], [3.668, 9.528, 8.556], [2.312, 4.295, 0.609], [10.071, 8.617, 2.567], [7.49, 1.042, 0.577], [2.198, 7.952, 5.074], [8.088, 2.213, 7.829], [5.601, 6.742, 1.309], [8.05, 5.255, 1.392], [1.216, 0.269, 3.321], [2.167, 8.127, 1.904], [10.087, 0.532, 1.097], [7.81, 7.207, 3.081], [6.074, 8.754, 6.325], [3.446, 7.305, 7.203], [1.87, 2.086, 4.982], [10.01, 3.155, 1.489], [6.913, 0.789, 5.387], [4.644, 3.766, 1.938], [3.022, 1.031, 1.7], [6.565, 0.144, 8.326], [1.141, 1.997, 9.897]], "Si": [[0.462, 0.527, 10.014], [7.684, 5.183, 6.614], [0.795, 1.529, 6.096], [10.286, 10.216, 2.554], [8.588, 7.382, 4.515], [10.375, 5.158, 5.433], [5.602, 4.586, 5.045], [1.694, 8.167, 0.36], [7.599, 8.278, 6.406], [2.734, 5.395, 9.795], [7.413, 7.833, 9.256], [2.47, 1.344, 3.288]]}}, "structure_relaxed_by_dft": {"cubic_cell_side_angstrom": 10.395, "positions_angstrom": {"Al": [[6.417, 4.132, 1.811], [0.584, 3.62, 0.01], [7.826, 4.799, 9.854], [6.857, 1.392, 7.024], [1.8, 4.15, 7.366], [5.945, 6.896, 2.987], [8.479, 0.327, 4.776], [7.986, 0.156, 9.482], [3.586, 4.183, 3.317], [3.377, 2.815, 1.113], [6.588, 9.946, 1.218], [4.804, 7.626, 0.045], [4.871, 6.33, 7.741], [9.268, 4.364, 2.569], [8.646, 1.867, 1.723], [3.113, 6.351, 5.598], [9.382, 3.297, 7.829], [5.259, 9.367, 7.784]], "Hf": [[1.388, 7.102, 3.369], [5.362, 9.802, 4.511], [2.309, 8.92, 6.98], [8.972, 7.132, 1.23], [3.725, 1.816, 6.062], [3.543, 0.262, 10.266], [10.239, 6.501, 8.457], [5.104, 3.409, 8.812]], "N": [[4.8, 5.621, 6.042], [8.508, 8.939, 5.122], [9.367, 4.985, 6.905], [7.743, 8.889, 0.162], [1.285, 5.066, 8.93], [4.2, 5.217, 9.072], [7.654, 6.674, 5.785], [5.753, 7.687, 8.807], [8.429, 6.51, 9.614], [1.558, 5.287, 5.977], [4.161, 2.131, 9.977], [1.625, 9.722, 10.143]], "O": [[6.464, 3.842, 10.38], [0.711, 8.026, 7.654], [2.912, 5.777, 3.671], [5.93, 5.183, 3.508], [1.817, 0.524, 6.837], [7.708, 3.12, 2.558], [9.778, 4.229, 4.271], [9.762, 1.042, 5.68], [10.081, 6.72, 4.702], [9.006, 0.686, 3.131], [5.427, 2.343, 7.082], [8.227, 8.388, 7.897], [4.348, 10.303, 6.384], [10.359, 5.94, 2.244], [4.476, 3.384, 4.68], [5.013, 7.989, 3.925], [7.042, 4.06, 5.597], [2.929, 7.114, 10.2], [9.638, 0.344, 8.991], [4.969, 9.395, 0.578], [3.793, 0.778, 4.112], [6.453, 10.122, 2.907], [3.168, 3.128, 7.458], [0.318, 7.366, 10.385], [2.428, 2.96, 2.8], [0.541, 2.811, 7.15], [6.901, 4.982, 8.052], [9.374, 3.916, 9.49], [3.68, 9.531, 8.572], [2.316, 4.303, 0.613], [10.057, 8.608, 2.554], [7.488, 1.041, 0.588], [2.199, 7.968, 5.068], [8.065, 2.257, 7.821], [5.591, 6.756, 1.302], [8.044, 5.239, 1.399], [1.222, 0.258, 3.306], [2.153, 8.124, 1.902], [10.083, 0.54, 1.092], [7.795, 7.208, 3.064], [6.087, 8.747, 6.327], [3.459, 7.317, 7.195], [1.848, 2.091, 4.958], [10.01, 3.148, 1.485], [6.909, 0.774, 5.392], [4.651, 3.757, 1.942], [3.034, 1.035, 1.698], [6.585, 0.133, 8.318], [1.157, 2.003, 9.896]], "Si": [[0.465, 0.536, 10.005], [7.674, 5.181, 6.608], [0.79, 1.545, 6.095], [10.282, 10.21, 2.545], [8.578, 7.383, 4.497], [10.37, 5.167, 5.438], [5.592, 4.57, 5.046], [1.687, 8.171, 0.354], [7.613, 8.269, 6.397], [2.731, 5.402, 9.793], [7.413, 7.821, 9.257], [2.466, 1.35, 3.288]]}}, "run_times": ["melt and quench on the learned potential PET-MAD-S 1.6 (with VASP's single points, to correct its pressure), 6 runs (96 to 101 atoms): 10,241 to 10,900 s each on 4 vCPUs (AMD EPYC).", "r²SCAN+rVV10 relaxation in VASP, 6 runs (96 to 101 atoms): 216 to 3,542 s each on 16 vCPUs (AMD EPYC, Intel Xeon).", "r²SCAN response to a field in VASP, 4 runs (96 to 101 atoms): 949 to 1,003 s each on 16 vCPUs (AMD EPYC).", "r²SCAN+rVV10 force constants in VASP, 4 runs (96 to 101 atoms): 590 to 704 s each on 16 vCPUs (AMD EPYC, Intel Xeon).", "r²SCAN+rVV10 elastic constants in VASP, 6 runs (96 to 101 atoms): 551 to 1,048 s each on 16 vCPUs (AMD EPYC, Intel Xeon).", "HSE06 levels in VASP, 4 runs (96 to 101 atoms): 135 to 229 s each on 16 vCPUs (AMD EPYC).", "r²SCAN optical spectrum in VASP, 4 runs (96 to 101 atoms): 292 to 670 s each on 16 vCPUs (AMD EPYC, Intel Xeon)."]}